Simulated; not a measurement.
{"formula": "CsRbHfO3", "space_group": "C2/c", "property": "refractive index and optical absorption", "method": {"name": "r²SCAN by independent particles, moved to HSE06's gap, without excitons, local fields, phonons or spin–orbit coupling", "program": "dft", "known_error": "In our tests on 54 crystals with direct gaps over 1.2 eV, it missed the refractive index measured below the gap by 3% on average, while Abbe numbers were about a quarter too high, and absorption near the edge was often only half the measured."}, "notes": ["The remaining notes are on the crystal's structure and ground state.", "The gap in r²SCAN is typically 20 to 30% too narrow, by our tests."], "caution": "The crystal's structure or ground state is in some doubt; see the notes after the results.", "values": {"refractive_index_at_long_wavelengths": 1.76, "electronic_permittivity": 3.1, "refractive_index_at_589_nm": 1.79, "refractive_index_at_589_nm_by_polarisation": {"along a": 1.75, "perpendicular to the ab plane": 1.8, "along b": 1.81}, "birefringence_at_long_wavelengths": 0.056, "birefringence_at_589_nm": 0.058, "abbe_number": 43, "onset_of_direct_absorption_at_1_per_μm_eV": 5.38, "onset_above_band_gap_eV": 0.53, "onset_of_direct_absorption_at_10_per_μm_eV": 6.38, "direct_absorption_at_589_nm_per_μm": 0, "efficiency_of_an_ideal_solar_cell_0.5_μm_thick_by_direct_absorption_percent": 0.0}, "structure": {"cell": {"a": 6.67, "b": 12.977, "c": 5.917, "beta": 95.64}, "sites": [["Cs", "4e", 0, 0.2511, 0.25], ["Rb", "4e", 0, 0.5873, 0.25], ["Hf", "4e", 0, 0.9515, 0.25], ["O", "4e", 0, 0.8035, 0.25], ["O", "8f", 0.1941, 0.0175, 0.4985]], "relaxed_in": "r²SCAN", "starting_structure": "a calculated one from the Alexandria database"}, "ground_state": {"method": "r²SCAN", "program": "dft", "energy_above_hull_meV_per_atom": 19, "magnetic_order": "none"}, "notes_on_the_results": {"notes": ["Every transition is moved up by 0.84 eV, which makes the least direct gap 4.86 eV, as in HSE06. That is also its band gap.", "The transition across r²SCAN's least direct gap, at Γ, is weak: its Kane energy 2|p|²/m is 0.05 eV, as a mean over polarisations. The first transition at that point whose mean Kane energy is 1 eV or more lies 1.30 eV higher.", "Direct absorption that is under 1 per μm, but can still matter in a thick piece, begins at the least direct gap of 4.86 eV.", "Some polarisation reaches 1 per μm at 5.16 eV, and at 6.23 eV all of them do, a spread of 1.08 eV. The first polarisation lies at 39° from a and the last along b, 90° apart.", "Up to 12 eV, the mean ε₂, smoothed by 0.1 eV, has peaks of 3.9 at 8.3 eV and 3.9 at 9.1 eV.", "The onsets share the error of HSE06's gap. In our tests on crystals other than halides to which it gave 4 to 6 eV, HSE06 missed 14 measured band gaps by 0.4 eV on average, nearly always too narrow, and 28 edges of absorption by as much, either way.", "The remaining notes are on the crystal's structure and ground state.", "The crystal lies 19 meV per atom above another structure of this formula, one from our own calculations in space group P2_1/m."]}, "run_times": {"this_property": ["HSE06 single point with band energies (12 atoms, 24 k-points, bands at 2 k-points): 16 s on 16 vCPUs (Intel Xeon).", "r²SCAN single point with independent-particle optics (12 atoms, 80 k-points, 121 bands, k·p interpolation between the k-points): 36 s on 4 vCPUs (AMD EPYC).", "r²SCAN single point with independent-particle optics (12 atoms, 80 k-points, 1 k-point for the optics, 36 empty bands): 15 s on 4 vCPUs (AMD EPYC).", "Together these used 7.7 vCPU-minutes."]}}